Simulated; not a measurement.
{"formula": "Ba3Ag9Ga2", "space_group": "Immm", "property": "electric field gradients and quadrupole couplings", "method": {"name": "r²SCAN", "program": "dft", "known_error": "In our tests on 74 crystals, 83 quadrupole couplings of various elements lay typically 10% from the measured ones, and within 25% four times in five, though small ones can be far off."}, "notes": ["The gradients are for atoms at rest. Vzz is the tensor's principal value of largest size. A coupling is the size of eQVzz/h, for the isotope's tabulated quadrupole moment Q (Stone, IAEA, INDC(NDS)-0833, 2021). A site's number counts its element's sites in the structure's order."], "caution": "Some of these results are doubtful; see the notes after them.", "structure": {"cell": {"a": 4.804, "b": 10.377, "c": 13.52}, "sites": [["Ba", "2a", 0, 0, 0], ["Ba", "4i", 0, 0, 0.3085], ["Ag", "2d", 0.5, 0, 0.5], ["Ag", "8l", 0, 0.2804, 0.1182], ["Ag", "8l", 0, 0.3519, 0.3285], ["Ga", "4h", 0, 0.2231, 0.5]], "relaxed_in": "r²SCAN", "starting_structure": "a guess, made by putting other elements into a known structure and scaling its cell"}, "values": {"sites": {"Ba1": {"Vzz_1e21_V_per_m2": 5.8, "asymmetry": 0.21, "isotope": "137Ba", "quadrupole_coupling_size_MHz": 33.1, "highest_NQR_line_MHz": 16.7}, "Ba2": {"Vzz_1e21_V_per_m2": 5.65, "asymmetry": 0.56, "isotope": "137Ba", "quadrupole_coupling_size_MHz": 32.2, "highest_NQR_line_MHz": 16.9}, "Ag1": {"Vzz_1e21_V_per_m2": -7.08, "asymmetry": 0.42}, "Ag2": {"Vzz_1e21_V_per_m2": 8.85, "asymmetry": 0.18}, "Ag3": {"Vzz_1e21_V_per_m2": -3.0, "asymmetry": 0.02}, "Ga": {"Vzz_1e21_V_per_m2": 4.52, "asymmetry": 0.92, "Vzz_axis": "along b", "isotope": "69Ga", "quadrupole_coupling_size_MHz": 18.7, "highest_NQR_line_MHz": 10.6}}}, "ground_state": {"method": "r²SCAN", "program": "dft", "energy_above_hull_meV_per_atom": 78, "magnetic_order": "none"}, "notes_on_the_results": {"notes": ["By Löwdin's projections, Ga's p orbital along the axis of Vzz holds 0.74 electrons, and the two across it 0.86 each on average. These counts move charge from anions to cations, so they compare only between sites with like neighbours, and to about 0.03 electron. In our tests an imbalance of under 0.2 electron followed the gradient poorly.", "At Ba1, Ba2, Ag1, Ag2 and Ag3, a coarser mesh of k-points may change the gradient by up to a quarter, or by 0.04 × 10²¹ V/m² where it is small.", "Where the asymmetry is near 1, Vzz's sign and axis say little."]}, "run_times": {"this_property": ["r²SCAN single point with electric field gradients, 2 runs (14 atoms): 15 s (288 k-points) and 26 s (640 k-points) on 16 vCPUs (AMD EPYC).", "r²SCAN single point (14 atoms, 288 k-points): 20 s on 16 vCPUs (AMD EPYC).", "Together these used 16 vCPU-minutes."]}}